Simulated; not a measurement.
{"formula": "La4Rh7P6", "space_group": "Im-3m", "property": "optical response and colour of a metal", "method": {"name": "r²SCAN", "program": "dft", "known_error": "In our tests on 21 metals, its reflectance near 633 nm missed the measured one by 4 percentage points in the median, but by 19 to 28 in copper, TiN and AuAl₂, and in an earlier test by 38 in VN."}, "notes": ["The spectrum is that of independent particles, without local fields or spin–orbit coupling. The free electrons' damping isn't calculated, but taken as 0.1 eV. The transitions between bands are smeared by 0.1 eV, and their lifetimes, which would smooth peaks and dips, are left out.", "A reflectance is a flat surface's at normal incidence, and the colour is that of its mirror reflection in daylight. They and ε are means over polarisations. The film is free-standing and has that mean ε, and the sunlight is AM1.5G. The sphere is far smaller than the wavelength, and a value for a range is a mean over photon energy. The dip is the lowest clear local minimum from 390 to 750 nm, and its place is only rough.", "These are the figures of the magnetic order that is given, and can change much with that order. The plasma energy and colour can be far off if the moments are false. r²SCAN misplaces the f levels of La, so the transitions from or to them are unreliable.", "The lowest plasmon is taken as the first energy at which ε₁ rises through zero with an ε₂ under 2, or under 5 if that zero is sharp. The strongest peak of energy loss can lie far higher. Over 8 eV ε₁ often grazes zero, so the plasmon can be many eV wide, and another zero could have counted. Its energy hasn't been tested against measurement."], "caution": "The crystal's structure or ground state is in some doubt; see the notes after the results.", "structure": {"cell": {"a": 8.453}, "sites": [["La", "8c", 0.25, 0.25, 0.25], ["Rh", "2a", 0, 0, 0], ["Rh", "12d", 0.25, 0, 0.5], ["P", "12e", 0.3372, 0, 0]], "relaxed_in": "r²SCAN", "starting_structure": "a guess, made by putting other elements into a known structure and scaling its cell"}, "values": {"unscreened_plasma_energy_of_free_electrons_eV": 2.08, "lowest_plasmon_eV": 16.19, "interband_onset_eV": null, "reflectance_percent": {"450 nm": 35, "550 nm": 44, "633 nm": 56, "650 nm": 56}, "permittivity_at_633_nm": {"ε1": -2.2, "ε2": 20}, "dip_in_reflectance": {"wavelength_nm": 450, "reflectance_percent": 35}, "interband_ε2": {"0.5 eV": 54, "0.75 eV": 53, "1 eV": 34, "1.25 eV": 22, "1.5 eV": 17, "2 eV": 18, "3 eV": 13, "5 eV": 9.6}, "plasmonic_quality_−ε1/ε2_at_633_nm": 0.11, "colour_CIELAB": {"L*": 73, "a*": 7, "b*": 11, "C*": 13}, "sunlight_absorbed_by_an_opaque_piece_percent": 49, "daylight_through_a_10_nm_film_percent": 34, "absorption_of_a_small_sphere_in_water_um2_per_um3": {"400 to 700 nm": 16, "700 to 1350 nm": 5.9}, "mean_interband_ε2_from_800_to_2500_nm": 35}, "ground_state": {"method": "r²SCAN", "program": "dft", "energy_above_hull_meV_per_atom": 208, "magnetic_order": "ferromagnetic", "kind_of_order_is_decided_in_this_method": false}, "notes_on_the_results": {"notes": ["The mean ε₁ first rises through zero at 0.28 eV, but with an ε₂ of 91 that is too damped to count as a plasmon. The lowest zero that is sharp, or has little loss, is the plasmon at 16.19 eV.", "Up to 8 eV, the mean ε₂ of the transitions between bands has local peaks of 24 at 1.8 eV, 13 at 3.3 eV, 12 at 5.4 eV and 9.2 at 7.5 eV. It is already over 1 at 0.3 eV, the lowest energy that is looked at, so no onset is given. A clear window, in which it stays under 1 just above the plasmon, is looked for only where the plasmon lies under 5 eV.", "Between 0.5 and 5 eV, a small sphere of it in water absorbs with its most prominent peak at 4.32 eV, where its cross-section for each volume is 38 μm² per μm³ and ε is 2.2 + 8.4i. The sphere's plasmon needs ε₁ near −3.5 and a small ε₂.", "The remaining notes are on the crystal's structure and ground state.", "The magnetic order is undecided, since the lowest states are too close to rank with confidence. DFT often gives a metal weak moments that the real one lacks, so this one's may not be real."]}, "run_times": {"this_property": ["r²SCAN single point with independent-particle optics (17 atoms, 7×7×7 k-mesh, 270 bands, k·p interpolation between the k-points, spin-polarised): 1.7 min on 16 vCPUs (Intel Xeon)."]}}